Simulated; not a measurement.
{"formula": "ZnSnP14", "space_group": "Pnma", "property": "point defect", "of": {"defect": "As on P's site", "site": ["P", "8d", 0.1434, 0.0523, 0.1242]}, "method": {"name": "r²SCAN supercell at one k-point, searched from several starting structures in PBEsol, corrected for its size, and set against HSE06's band edges", "program": "VASP 6.6.1, with our DFT code for the band edges and the permittivity, and pydefect 0.10.1 for the correction", "known_error": "This sort of defect wasn't checked systematically, but donors' levels deeper than 0.1 eV were 0.4 eV from measured ones on average, and anion vacancies' 0.6 eV; formation energies were 0.5 eV off for Schottky and Frenkel pairs, nearly all in halides, and a like calculation of neutral oxygen vacancies was 0.8 eV off."}, "notes": ["An electron that might trap itself beside it wasn't sought. Only the nearest neighbours are listed, so longer bonds may be left out.", "The remaining notes are on the crystal's structure and ground state.", "The gap in r²SCAN is typically 20 to 30% too narrow, by our tests."], "structure": {"cell": {"a": 12.928, "b": 9.809, "c": 10.717}, "sites": [["Zn", "4c", 0.1728, 0.25, -0.0061], ["Sn", "4c", 0.3252, 0.25, 0.5936], ["P", "4c", 0.0262, 0.25, 0.8453], ["P", "4c", 0.0951, 0.25, 0.3946], ["P", "4c", 0.3168, 0.25, 0.8468], ["P", "4c", 0.4516, 0.25, 0.2228], ["P", "8d", 0.0239, 0.5776, 0.8521], ["P", "8d", 0.0573, 0.0825, 0.7135], ["P", "8d", 0.0874, 0.5773, 0.4101], ["P", "8d", 0.1434, 0.0523, 0.1242], ["P", "8d", 0.1869, 0.0785, 0.3204]], "relaxed_in": "r²SCAN", "starting_structure": "a calculated one from the Materials Project"}, "values": {"host_band_gap_eV": 1.89, "stable_charges": [0], "transition_levels": [], "formation_energy_with_fermi_level_at_valence_band_top_eV": {"0": 0.1}, "formation_energy_with_fermi_level_in_mid_gap_eV": 0.1, "growth_for_these_energies": {"favours_the_defect": "most", "chemical_potentials_from_elements_at_0_K_eV": {"As": 0.0, "P": -0.02}, "in_equilibrium_with": ["elemental As", "solid ZnP₂ from the Materials Project", "solid SnAs₂ (structure by analogy)"]}}, "ground_state": {"method": "r²SCAN", "program": "our DFT code", "energy_above_hull_meV_per_atom": 0, "magnetic_order": "none"}, "notes_on_the_results": {"notes": ["Charges from +2 to −2 were calculated, in a supercell of 64 atoms whose images lie 9.8 Å apart. There, at one mean-value k-point, away from Γ, VASP relaxed 17 defect structures with PBEsol, and then, with r²SCAN, the best at each charge that the defect held. A relaxation stops, often at its first step in the second functional, once it is predicted to gain under 4 meV more in the first or 8 meV in the second, and that gain is counted. One that runs out of steps may have up to 50 meV left. The size correction (after Kumagai and Oba) uses a static permittivity of 9 to 29 by axis. Of three sites it is on the one that is lowest at a charge of 0, by 0.07 and 0.11 eV in PBEsol. Its other charges were started only there, and on another site its levels may differ. Of the nine sites that P has, only three were calculated.", "Aligned by the mean electrostatic potential, HSE06's valence-band top lies 0.26 eV below r²SCAN's, and its conduction-band bottom 0.18 eV above r²SCAN's, whose gap is 1.45 eV with the supercell's settings. These values leave out spin–orbit coupling, which hardly changes the ground state's gap. Unless it is said below, a deep level stays put while those edges move, so its depth changes by that edge's shift.", "The defect is neutral at every Fermi level, with no level in the gap.", "At a charge of 0, it has 2 P at 2.32 Å and 1 Zn at 2.50 Å, where P had 2 P at 2.19 Å and 1 Zn at 2.42 Å."]}, "run_times": {"this_property": ["Our DFT code, r²SCAN single point (64 atoms, 8 k-points): 13 s on 16 vCPUs (AMD EPYC).", "Our DFT code, HSE06 single point with band energies (64 atoms, 4 k-points, bands at 1 k-point): 4.7 min on 32 vCPUs (AMD EPYC).", "Our DFT code, r²SCAN single point with band energies (64 atoms, 3×3×3 k-mesh, bands at 4 k-points): 23 s on 16 vCPUs (AMD EPYC).", "Our DFT code, r²SCAN DFPT Γ-point phonons, permittivity and Born charges with their ground state (64 atoms, 24 k-points, further k-points of its own for the field's response): 15 min on 16 vCPUs (AMD EPYC).", "Our DFT code, r²SCAN DFPT Γ-point phonons with their ground state (64 atoms, 72 k-points): 50 min on 16 vCPUs (AMD EPYC).", "pydefect, finite-size charge corrections, 12 runs: 2 to 3 s each on 4 vCPUs (AMD EPYC), summing to 35 s.", "Its runs, timed or not, include those on the perfect crystal, and any on an element, but not those behind its hull of competing phases."]}}